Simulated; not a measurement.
{"material": "In₂Se₃-oct on PbI₂", "family": "stacked monolayers of unlike semiconductors", "design": {"first": "PbI2", "second": "In2Se3-oct"}, "what": "The band offsets of one monolayer on another. The barrier for an electron is the second sheet's conduction edge less the first's, and for a hole the first's valence edge less the second's. Where a sheet's two faces are of different elements, the one named last faces the other sheet. A polar sheet's free structure may be given either way up. No sheet's stability was tested. Structures are Cartesian, in Å.", "method": "The programs are VASP 6.6.1 (our patched build r9) and our DFT code, both without spin polarisation. Each free sheet is relaxed in r²SCAN+rVV10 in VASP, within its structure type, after a rough relaxation in PBEsol. Its band edges against the vacuum are from HSE06 in VASP, plus a shift by spin–orbit coupling. Its r²SCAN edges, which are given for comparison, are also VASP's, without the coupling. For PbI₂, the spin–orbit shift is the difference between HSE06's bands with and without the coupling, in our DFT code. That sheet's bands are then interpolated onto a finer k-mesh, with the help of r²SCAN's bands with the coupling, also from our DFT code. For In₂Se₃-oct, the spin–orbit shift is from r²SCAN in VASP. The rise in the vacuum level across In₂Se₃-oct is from HSE06 in VASP, without the coupling. A slightly strained common cell gives the spacing, the binding and the dipole that joining makes, which is added to the offsets. The stack is relaxed in r²SCAN+rVV10 in VASP, with no dipole correction, and then in our DFT code, with a dipole correction, to forces of 0.03 eV/Å. Its binding and dipole are from single points in r²SCAN+rVV10 in our DFT code, with a dipole correction and without spin–orbit coupling. The common cell stands for a twisted or incommensurate stack, on which the spacing and binding depend. The sheets' mixing of states and screening of each other are left out, as are excitons, and an alloy is one ordered cell. The check against measurements used only VASP, with spin–orbit shifts from r²SCAN, so the steps in our DFT code are untested against measurement.", "check_against_measurements": {"summary": "No barrier for electrons was scored against a measurement in this family. Five between dichalcogenides of Mo, W or Pt were missed by 0.07 eV on average (Baranowski 2017, Li 2021, Catanzaro 2023, Zhao 2024, Zhang 2025). The one that was found for another sheet, from MoS₂ into BN, is converted from two measurements for holes that disagree (Xing 2020, Huberich 2026), and the calculation is 1.3 eV under their mean. The barrier for holes failed its check, mostly through doubtful measurements that it missed by up to 2.8 eV, as from WSe₂ into SnS₂ (Zribi 2019). It was 0.4 to 0.5 eV too small into BN from three dichalcogenides (Ulstrup 2019, Sushko 2020, Magorrian 2022), and 0.4 too large from MoSe₂ into PbI₂ (Xiao 2020). From WS₂ into GaS it is 0.97 eV, against 0.58 for stoichiometric GaS and 0.92 for a sulphur-poor film (Lu 2021). The least change below is a guess from those misses. No binding energy was checked.", "properties": {"barrier for electrons": {"bar": "unchecked", "least_change_taken_as_resolved": "0.6 eV"}}, "failed": {"barrier for holes": "an error in a change of 1.12 eV, against a bar of 0.35 and 1.07 for predicting no change, mostly through three doubtful measurements among nine"}}, "caution": "Some of these results are doubtful; see the notes after them.", "first": {"name": "PbI2", "formula": "PbI2", "structure_type": "octahedra, like CdI₂", "edges_against_the_facing_vacuum_eV": {"r2SCAN": {"valence": -6.648, "conduction": -3.652}, "HSE06": {"valence": -6.923, "conduction": -3.611}, "HSE06_with_spin_orbit_shift": {"valence": -6.747, "conduction": -4.297}}, "edges_in_this_cell's_zone": ["0.29 Å⁻¹ from Γ", "Γ"], "gap_eV": 2.45, "least_direct_gap_eV": 2.702, "vacuum_rise_from_far_to_facing_side_eV": 0.0, "before_relaxing": {"symbols": ["I", "Pb", "I"], "cell": [[4.4902, 0.0, 0.0], [-2.2451, 3.888627, 0.0], [0.0, 0.0, 17.543427]], "positions": [[0.0, 2.592418, 7.0], [0.0, 0.0, 8.771713], [2.2451, 1.296209, 10.543427]]}, "relaxed": {"symbols": ["I", "Pb", "I"], "cell": [[4.564774, 0.0, 0.0], [-2.282387, 3.95321, 0.0], [0.0, 0.0, 17.767776]], "positions": [[-0.0, 2.635473, 7.0], [-0.0, 0.0, 8.883888], [2.282387, 1.317737, 10.767776]]}}, "second": {"name": "In2Se3-oct", "formula": "In2Se3", "structure_type": "the polar α form, whose octahedral In is nearer the other sheet for oct, and whose tetrahedral In for tet", "edges_against_the_facing_vacuum_eV": {"r2SCAN": {"valence": -6.705, "conduction": -5.499}, "HSE06": {"valence": -6.989, "conduction": -5.432}, "HSE06_with_spin_orbit_shift": {"valence": -6.934, "conduction": -5.43}}, "edges_in_this_cell's_zone": ["Γ", "Γ"], "gap_eV": 1.504, "least_direct_gap_eV": 1.504, "vacuum_rise_from_far_to_facing_side_eV": 1.433, "before_relaxing": {"symbols": ["Se", "In", "Se", "In", "Se"], "cell": [[4.0348, 0.0, 0.0], [-2.0174, 3.494239, 0.0], [0.0, 0.0, 20.217328]], "positions": [[0.0, 0.0, 7.0], [0.0, 2.329493, 8.199109], [0.0, 2.329493, 10.819109], [2.0174, 1.164746, 12.018218], [0.0, 0.0, 13.217328]]}, "relaxed": {"symbols": ["Se", "In", "Se", "In", "Se"], "cell": [[4.032916, 0.0, 0.0], [-2.016458, 3.492607, 0.0], [0.0, 0.0, 20.744168]], "positions": [[0.0, 0.0, 7.0], [-0.0, 2.328405, 8.237844], [-0.0, 2.328405, 10.748834], [2.016458, 1.164202, 12.42927], [0.0, 0.0, 13.744168]]}}, "alignment": "type II, with electrons in In₂Se₃-oct and holes in PbI₂, 1.42 eV apart", "barriers_from_first_into_second_eV": {"electron": -1.026, "hole": 0.081}, "stack": {"principal_strains": [[0.0009, 0.0009], [-0.0009, -0.0009]], "spacing_A": 3.538, "rigid_binding_meV_per_A2": 10.39, "rise_of_second_sheet_by_the_dipole_eV": 0.107, "before_relaxing": {"symbols": ["I", "Pb", "I", "I", "Pb", "I", "I", "Pb", "I", "I", "Pb", "I", "I", "Pb", "I", "I", "Pb", "I", "I", "Pb", "I", "Se", "In", "Se", "In", "Se", "Se", "In", "Se", "In", "Se", "Se", "In", "Se", "In", "Se", "Se", "In", "Se", "In", "Se", "Se", "In", "Se", "In", "Se", "Se", "In", "Se", "In", "Se", "Se", "In", "Se", "In", "Se", "Se", "In", "Se", "In", "Se", "Se", "In", "Se", "In", "Se"], "cell": [[12.088006, 0.0, 0.0], [-6.044002, 10.468521, 0.0], [0.0, 0.0, 27.985944]], "positions": [[5.180574, 0.997002, 7.0], [7.770861, 1.495503, 8.883888], [6.044003, 3.489507, 10.767776], [4.317146, 5.483511, 7.0], [6.907432, 5.982012, 8.883888], [5.180574, 7.976016, 10.767776], [0.86343, 2.492505, 7.0], [3.453716, 2.991006, 8.883888], [1.726858, 4.98501, 10.767776], [3.453717, 9.97002, 7.0], [0.0, 0.0, 8.883888], [10.361148, 1.994004, 10.767776], [1e-06, 6.979014, 7.0], [2.590288, 7.477515, 8.883888], [0.863429, 9.471519, 10.767776], [8.634291, 3.988008, 7.0], [-0.863429, 4.486509, 8.883888], [-2.590287, 6.480513, 10.767776], [-4.317144, 8.474517, 7.0], [-1.726857, 8.973018, 8.883888], [2.590287, 0.498501, 10.767776], [-3.719335, 7.149014, 20.985944], [-1.704667, 5.985845, 19.7481], [-1.704667, 5.985845, 17.23711], [8.368671, 4.822676, 15.556674], [-3.719335, 7.149014, 14.241776], [0.310001, 7.149014, 20.985944], [2.324668, 5.985845, 19.7481], [2.324668, 5.985845, 17.23711], [0.31, 4.822676, 15.556674], [0.310001, 7.149014, 14.241776], [4.339336, 7.149014, 20.985944], [6.354004, 5.985845, 19.7481], [6.354004, 5.985845, 17.23711], [4.339335, 4.822676, 15.556674], [4.339336, 7.149014, 14.241776], [-1.704667, 3.659507, 20.985944], [0.31, 2.496338, 19.7481], [0.31, 2.496338, 17.23711], [10.383338, 1.333169, 15.556674], [-1.704667, 3.659507, 14.241776], [2.324668, 3.659507, 20.985944], [4.339336, 2.496338, 19.7481], [4.339336, 2.496338, 17.23711], [2.324667, 1.333169, 15.556674], [2.324668, 3.659507, 14.241776], [6.354003, 3.659507, 20.985944], [8.368671, 2.496338, 19.7481], [8.368671, 2.496338, 17.23711], [6.354003, 1.333169, 15.556674], [6.354003, 3.659507, 14.241776], [0.31, 0.17, 20.985944], [-3.719334, 9.475352, 19.7481], [-3.719334, 9.475352, 17.23711], [6.354003, 8.312183, 15.556674], [0.31, 0.17, 14.241776], [4.339335, 0.17, 20.985944], [0.310001, 9.475352, 19.7481], [0.310001, 9.475352, 17.23711], [-1.704667, 8.312183, 15.556674], [4.339335, 0.17, 14.241776], [8.368671, 0.17, 20.985944], [4.339336, 9.475352, 19.7481], [4.339336, 9.475352, 17.23711], [2.324668, 8.312183, 15.556674], [8.368671, 0.17, 14.241776]]}, "relaxed": {"symbols": ["I", "Pb", "I", "I", "Pb", "I", "I", "Pb", "I", "I", "Pb", "I", "I", "Pb", "I", "I", "Pb", "I", "I", "Pb", "I", "Se", "In", "Se", "In", "Se", "Se", "In", "Se", "In", "Se", "Se", "In", "Se", "In", "Se", "Se", "In", "Se", "In", "Se", "Se", "In", "Se", "In", "Se", "Se", "In", "Se", "In", "Se", "Se", "In", "Se", "In", "Se", "Se", "In", "Se", "In", "Se", "Se", "In", "Se", "In", "Se"], "cell": [[12.088006, 0.0, 0.0], [-6.044002, 10.468521, 0.0], [0.0, 0.0, 28.112528]], "positions": [[5.158819, 0.984559, 7.06952], [7.764543, 1.480814, 8.93065], [6.006871, 3.493553, 10.739894], [4.305673, 5.519679, 7.062501], [6.920316, 5.995065, 8.907084], [5.238044, 8.020893, 10.793319], [0.848527, 2.511345, 7.00111], [3.418533, 3.004757, 8.903648], [1.716115, 5.016252, 10.81733], [3.439927, 9.967743, 7.040189], [0.004547, 0.017745, 8.896591], [10.358415, 1.957221, 10.814094], [0.000908, 6.996761, 7.098985], [2.592804, 7.504525, 8.966617], [0.842947, 9.482301, 10.856881], [8.635998, 3.972524, 7.052879], [-0.861584, 4.472411, 8.935097], [-2.567907, 6.440069, 10.815769], [-4.287337, 8.481948, 7.041769], [-1.736481, 8.980204, 8.978908], [2.552176, 0.534689, 10.820953], [-3.710959, 7.161749, 21.090958], [-1.709422, 5.988946, 19.844569], [-1.685968, 5.993095, 17.334891], [8.377711, 4.840082, 15.70903], [-3.755549, 7.155291, 14.360242], [0.309473, 7.146495, 21.083047], [2.321288, 5.973073, 19.849712], [2.312398, 5.988197, 17.340657], [0.326971, 4.814554, 15.631617], [0.305099, 7.141926, 14.314213], [4.328383, 7.145616, 21.094801], [6.356076, 5.98306, 19.879103], [6.351626, 5.993493, 17.373932], [4.335329, 4.803564, 15.72296], [4.318886, 7.108624, 14.365187], [-1.694235, 3.662933, 21.084338], [0.305689, 2.49274, 19.825901], [0.316875, 2.491267, 17.316914], [10.394817, 1.350151, 15.6295], [-1.71467, 3.691444, 14.337868], [2.317446, 3.647165, 21.084643], [4.348016, 2.493822, 19.864081], [4.33593, 2.471781, 17.357726], [2.326619, 1.302746, 15.636719], [2.352746, 3.632992, 14.350149], [6.364232, 3.650277, 21.104927], [8.377959, 2.489341, 19.858804], [8.384394, 2.491766, 17.352185], [6.369526, 1.329135, 15.681665], [6.366867, 3.670773, 14.410155], [0.312254, 0.168933, 21.07192], [-3.711953, 9.482645, 19.834791], [-3.720078, 9.468239, 17.325554], [6.320852, 8.316814, 15.665373], [0.301812, 0.158984, 14.312871], [4.352168, 0.156774, 21.082897], [0.323933, 9.468689, 19.838174], [0.308745, 9.464553, 17.327008], [-1.710017, 8.308605, 15.628418], [4.369128, 0.171538, 14.331459], [8.380562, 0.156129, 21.082669], [4.348888, 9.459989, 19.833929], [4.327715, 9.483345, 17.324826], [2.314701, 8.316074, 15.634044], [8.377993, 0.18316, 14.3313]]}}, "notes_on_the_results": {"warnings": ["One barrier is too near zero for this method to settle the type of alignment."]}, "run_times": ["HSE06 bands of a free sheet in our DFT code, on 12×12 k-points (3 atoms): 80 s on 16 vCPUs (Intel Xeon).", "HSE06 bands of a free sheet with spin–orbit coupling in our DFT code, on 12×12 k-points (3 atoms): 552 s on 16 vCPUs (Intel Xeon).", "r²SCAN bands of a free sheet with spin–orbit coupling in our DFT code, on 24×24 k-points (3 atoms): 36 s on 16 vCPUs (Intel Xeon).", "relaxation in r²SCAN+rVV10, in our DFT code (66 atoms): 64 s on 16 vCPUs (AMD EPYC).", "single point in r²SCAN+rVV10, in our DFT code, 2 runs (45 to 66 atoms): 81 to 84 s each on 16 vCPUs (Intel Xeon).", "single point in r²SCAN+rVV10, in our DFT code (21 atoms): 18 s on 8 vCPUs (AMD EPYC)."]}